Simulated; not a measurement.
{"reaction": "[Mg(OEt)2]2 → 2 Mg(OEt)2", "what": "Splitting the dimer of diethoxomagnesium, in the gas", "ligands": {"OEt": "ethoxo"}, "about": "Each species is calculated as one uncharged molecule in vacuum, in its lowest form found, whatever its form in a real solid, liquid or vapour. Molecules are chosen to fill series, and some have never been made.", "series": ["Splitting the dimer of M(OEt)2, in the gas", "Splitting the dimer of MgZ2, in the gas"], "method": {"program": "The DFT code, in Gaussian basis sets, with all electrons and scalar relativity (X2C).", "structures": "Shapes, conformers and spins were searched with the learned potential OrbMol-v2. The lowest few of each spin were then relaxed in PBE0-D3(BJ), which also gave the harmonic vibrations. That used x2c-TZVPPall on C and H, and the energies' basis on other atoms.", "energies": "Single points on those structures, each with a search for lower electronic states, in x2c-TZVPPall (quadruple zeta from K on) with added diffuse functions, and with no counterpoise correction. Open shells are unrestricted, and so is a singlet where that lowers it. Each species has the spin that is lowest in ωB97M-V, which is the main method. ωB97M(2) is a double hybrid.", "CCSD(T)": "On restricted Hartree–Fock orbitals, in x2c-TZVPPall, plus MP2's change on going to x2c-QZVPPall with added diffuse functions. Hf to Hg instead have cc-pwCVTZ-PP and cc-pwCVQZ-PP, with core potentials. The valence is correlated, with any shells just under it, and the rest is frozen. It isn't extrapolated to a complete basis.", "thermal_terms": "An ideal gas at 1 bar, of rigid rotors with PBE0-D3(BJ)'s unscaled harmonic vibrations. The entropy of modes under about 100 cm⁻¹ is damped by Grimme's formula. Only one conformer counts, so entropies and free energies of floppy molecules are rough. All the methods share these terms, and the spin–orbit shift.", "charges_and_bond_orders": "Intrinsic charges and spin populations come from the DFT code's own form of intrinsic atomic orbitals, and bond orders are Wiberg–Mayer indices in similar orbitals.", "spin_orbit_coupling": "Only degenerate radicals' first-order lowering is counted, from their PBE0 orbitals, or for a free atom from the DFT code's built-in PBE atom."}, "check_against_measurements": "This reaction counts as unchecked, as the check had too few cases like it. On 20 measured enthalpies of splitting dimers (halides of Li, Na, K, Al, Ga, In, Sn and Fe, and Al2Me6), ωB97M-V is off by a mean of 5 kJ/mol (3.1%), and passes the marks that were set beforehand.", "check_of_the_search": "Of 139 random reactions that were searched again, with 2.5 times the effort and other random starts, 0 of 263 species and 2 of 32 saddles came out over 4 kJ/mol lower. The largest fall in a barrier was 41 kJ/mol (13%). The reaction enthalpies moved by a mean of 0.1 kJ/mol (0.04%). That leaves out 1 whose repeat hadn't ended.", "products_less_reactants": {"enthalpy_at_298_K_kJ_per_mol": {"ωB97M-V": 282.8, "PBE0-D3(BJ)": 286.0, "r²SCAN-D4": 287.1, "ωB97M(2)": 285.1, "CCSD(T)": 288.1}, "agreement": "The 5 values agree on its sign. They span 5 kJ/mol, or 2% of ωB97M-V's.", "its_parts_kJ_per_mol": {"ωB97M-V electronic energy": 289.4, "spin–orbit shift": 0.0, "PBE0-D3(BJ) zero-point energy": -7.5, "heating to 298 K": 0.9}, "PBE0-D3(BJ)_entropy_at_298_K_J_per_mol_K": 198, "ωB97M-V_Gibbs_energy_at_1_bar_kJ_per_mol": {"298 K": 224, "500 K": 182, "700 K": 141}, "D3(BJ)_dispersion's_part_of_PBE0's_value_kJ_per_mol": 20.4}, "ceilings_on_the_rate": {"method": "A rough ceiling, as no path was searched: the equilibrium constant, times the rate at which the two products would rejoin if every collision of hard spheres 5 Å across did so, and at most kT/h. A barrier to rejoining, a change of spin or the need to line up makes the real rate lower, perhaps by powers of ten. It's the forward rate alone, in the high-pressure limit, so a small molecule at a reactor's pressure can be far slower, and a surface far faster. The rates aren't checked against measurements, and an error of 10 kJ/mol changes one 8-fold at 300 °C. The methods share their entropies, whose error can be tenfold too, and isn't in the spread.", "200 °C": {"log10_of_the_rate_per_s": {"ωB97M-V": -11.3, "PBE0-D3(BJ)": -11.7, "r²SCAN-D4": -11.8, "ωB97M(2)": -11.6, "CCSD(T)": -11.9}, "spread_across_methods_in_powers_of_ten": 0.6, "in_ωB97M-V": {"set_by": "the products' parting", "ΔH_kJ_per_mol": 280, "log10_of_the_prefactor_of_exp(−ΔH/RT)_per_s": 19.6}}, "300 °C": {"log10_of_the_rate_per_s": {"ωB97M-V": -5.9, "PBE0-D3(BJ)": -6.2, "r²SCAN-D4": -6.3, "ωB97M(2)": -6.1, "CCSD(T)": -6.4}, "spread_across_methods_in_powers_of_ten": 0.5, "in_ωB97M-V": {"set_by": "the products' parting", "ΔH_kJ_per_mol": 279, "log10_of_the_prefactor_of_exp(−ΔH/RT)_per_s": 19.5}}, "400 °C": {"log10_of_the_rate_per_s": {"ωB97M-V": -2.1, "PBE0-D3(BJ)": -2.3, "r²SCAN-D4": -2.4, "ωB97M(2)": -2.2, "CCSD(T)": -2.5}, "spread_across_methods_in_powers_of_ten": 0.4, "in_ωB97M-V": {"set_by": "the products' parting", "ΔH_kJ_per_mol": 277, "log10_of_the_prefactor_of_exp(−ΔH/RT)_per_s": 19.5}}}, "species": [{"species": "[Mg(OEt)2]2", "name": "diethoxomagnesium dimer", "formula": "C8H20Mg2O4", "spin": "singlet", "starts_relaxed": {"by the learned potential": 88, "by DFT, until clearly higher": 2}, "in_PBE0-D3(BJ)": {"bonds_to_the_centre": [{"ligand": "OEt", "count": 2, "binds": "bridging", "distances_Å": {"Mg–O": [1.932, 1.935]}, "sum_of_those_bonds'_orders": 0.36, "ligand's_intrinsic_charge_e": -0.82}, {"ligand": "OEt", "count": 2, "distances_Å": {"Mg–O": 1.772}, "bond_order": 0.31, "relaxed_force_constant_N_per_m": 330, "ligand's_intrinsic_charge_e": -0.87}], "angles_degrees": {"O–Mg–O": [84, 138]}, "distance_between_the_centres_Å": 2.865, "bond_order_between_the_centres": 0.0, "centre's_charge_e": {"intrinsic": 1.7, "Bader": 1.76}, "dipole_moment_D": 0.32, "highest_filled_level_eV": -6.63, "orbital_gap_eV": 5.82, "zero_point_energy_kJ_per_mol": 739.9, "entropy_at_298_K_J_per_mol_K": 655, "strongest_harmonic_infrared_bands_[cm⁻¹,km/mol]": [[680, 231], [1154, 402], [1273, 837], [2947, 284], [3110, 214]], "atoms_Å": "Mg 0.000 0.000 0.000; C 2.051 -3.188 -1.934; C 1.392 -1.831 -2.030; O 1.293 -1.213 -0.768; H 3.056 -3.106 -1.513; H 2.137 -3.650 -2.920; H 1.468 -3.857 -1.297; H 0.392 -1.934 -2.468; H 1.968 -1.190 -2.709; C -3.871 0.441 -0.418; C -2.719 1.338 -0.834; O -1.497 0.806 -0.502; H -4.834 0.881 -0.692; H -3.789 -0.535 -0.902; H -3.861 0.286 0.664; H -2.784 1.511 -1.921; H -2.854 2.325 -0.363; Mg 2.409 -1.324 0.808; C 1.542 -0.472 3.918; C 1.037 0.475 2.853; O 1.116 -0.102 1.570; H 2.579 -0.760 3.723; H 1.501 -0.005 4.904; H 0.935 -1.380 3.947; H -0.001 0.755 3.066; H 1.624 1.401 2.875; C 5.499 -3.650 0.428; C 5.075 -2.784 1.601; O 3.918 -2.087 1.351; H 6.423 -4.191 0.648; H 5.667 -3.035 -0.460; H 4.723 -4.383 0.192; H 5.898 -2.093 1.842; H 4.955 -3.429 2.487"}}, {"species": "Mg(OEt)2", "name": "diethoxomagnesium", "formula": "C4H10MgO2", "spin": "singlet", "starts_relaxed": {"by the learned potential": 32, "by DFT, until clearly higher": 2}, "in_PBE0-D3(BJ)": {"bonds_to_the_centre": [{"ligand": "OEt", "count": 2, "distances_Å": {"Mg–O": 1.758}, "bond_order": 0.31, "relaxed_force_constant_N_per_m": 351, "ligand's_intrinsic_charge_e": -0.88}], "angles_degrees": {"O–Mg–O": [179]}, "centre's_charge_e": {"intrinsic": 1.75, "Bader": 1.77}, "dipole_moment_D": 0.02, "highest_filled_level_eV": -7.03, "orbital_gap_eV": 5.98, "zero_point_energy_kJ_per_mol": 366.2, "entropy_at_298_K_J_per_mol_K": 426, "strongest_harmonic_infrared_bands_[cm⁻¹,km/mol]": [[155, 87], [1283, 877], [2964, 230], [2984, 101], [3114, 166]], "atoms_Å": "Mg 0.000 0.000 0.000; C 3.511 -1.673 -0.051; C 2.131 -2.285 -0.201; O 1.129 -1.343 -0.119; H 3.688 -0.933 -0.834; H 3.605 -1.175 0.917; H 4.289 -2.437 -0.119; H 1.996 -3.054 0.575; H 2.079 -2.813 -1.166; C -3.287 1.802 1.065; C -2.107 2.303 0.256; O -1.131 1.342 0.102; H -2.965 1.495 2.063; H -4.048 2.579 1.174; H -3.748 0.940 0.576; H -1.689 3.193 0.750; H -2.467 2.641 -0.728"}}], "notes_on_the_results": {"remarks": ["The dimer is bridged by 2 OEt."]}, "run_times": ["search over shapes, conformers and spins, with the learned potential OrbMol-v2, 2 runs (17 to 34 atoms): 81 to 497 s each on 4 vCPUs (AMD EPYC).", "PBE0-D3(BJ) relaxations and vibrations, in the DFT code (34 atoms): 326 s on 16 vCPUs (AMD EPYC).", "single points in four functionals, with PBE0's charges and bond orders, in the DFT code (34 atoms): 168 s on 16 vCPUs (AMD EPYC).", "PBE0-D3(BJ) relaxations and vibrations, in the DFT code (17 atoms): 130 s on 8 vCPUs (AMD EPYC).", "single points in four functionals, with PBE0's charges and bond orders, in the DFT code (17 atoms): 72 s on 8 vCPUs (AMD EPYC).", "CCSD(T) in a triple-zeta basis, and MP2 in a quadruple-zeta one, in the DFT code (34 atoms): 56 s on one H200.", "CCSD(T) in a triple-zeta basis, and MP2 in a quadruple-zeta one, in the DFT code (17 atoms): 198 s on 16 vCPUs (AMD EPYC)."]}